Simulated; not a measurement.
{"material": "amorphous Sb₅₅Ge₁₀Te₂₆Se₉", "nominal_atomic_percent": {"Ge": 10.0, "Sb": 55.0, "Se": 9.0, "Te": 26.0}, "how_its_cells_were_made": "A learned potential (a NEP) cooled 6 melts of about 100 atoms (starting temperature 1200 K) at 0.7 to 2.1 K/ps, under 0.3 GPa, and another, PET-MAD, annealed them. VASP, in r²SCAN+rVV10 without spin, then relaxed each glass's atoms and volume at 0 K. The melts were cooled under a load, which was chosen to bring six trial glasses near their measured densities. So fast a quench leaves more disorder than a real glass has, and the composition may really crystallise or unmix.", "cells": 6, "density": {"method": "The volume that VASP's r²SCAN+rVV10 gave after the learned potential's quench.", "known_error": "It was about 4% under the measured density in 32 chalcogenide glasses and films.", "g_per_cm3": 5.85}, "thermal_conductivity": {"method": "Calculated by the harmonic theory of Allen and Feldman, in r²SCAN+rVV10 without spin, by our plane-wave PAW DFT code. That relaxed each cell's atoms again at its volume, to 0.003 eV/Å, and found its force constants by perturbation theory, at 300 eV and Γ. They were interpolated to 4×4×4 wavevectors. The long-ranged forces of the Born charges are left out in every cell, where the filled and empty levels at that k-point, which may be a defect's, lie within 0.5 eV, and the levels there are smeared by 0.05 eV. A mode's diffusivity sums its couplings to the others by the heat flux, and we gave that sum's delta function a Gaussian's standard deviation of 0.29 to 0.3 meV, which is four spacings of the lower half of the modes. The modes have Bose–Einstein statistics, and the structure is frozen at every temperature. Anharmonicity, the long free paths of sound waves, any electrons' heat and a film's interfaces are left out.", "known_error": "It usually reads low, and it failed its check on changes. For about 35 chalcogenide glasses and films at room temperature, it gave a median of about 0.75 of the measured value, and 0.6 to 1.15 for eight in ten. Most bulk selenides read about 0.7, as did Ge₂Sb₂Te₅, the best-measured film, while one laboratory's films and two Te-rich glasses mostly read high. It followed the changes among bulk Ge–Ga–Se glasses, but among like tellurides it did worse than assuming none. Other temperatures are unchecked, and many such glasses soften or crystallise below 600 K.", "numerical_tests": "In tests on about ten chalcogenide cells, another k-point moved the value at 300 K by up to 4%, and the recommended 500 eV by about 1% at most. Leaving out the Born charges' forces lowered it by 2 to 6%. VASP's force constants, with our own sum, gave 7% more in one cell. Twice the atoms moved GeSe₂'s by −1 ± 3%.", "at_300_k_w_per_m_k": 0.155, "its_standard_error_over_the_cells": 0.003, "by_cell_at_300_k_w_per_m_k": {"1": 0.163, "2": 0.151, "3": 0.145, "4": 0.154, "5": 0.152, "6": 0.163}, "thermal_diffusivity_at_300_k_mm2_per_s": 0.125, "by_temperature_w_per_m_k": {"100 K": 0.145, "150 K": 0.151, "200 K": 0.153, "250 K": 0.154, "300 K": 0.155, "400 K": 0.155, "500 K": 0.156, "600 K": 0.156}}, "minimum_thermal_conductivity": {"method": "Cahill and Pohl's formula, for comparison, with the speeds of sound from Voigt's averages of VASP's r²SCAN+rVV10 elastic constants. For those a learned potential proposed how the ions follow a strain.", "known_error": "It reads high. For about 35 chalcogenides, the value at 300 K was a median 1.3 times the measured one, and 1.1 to 2.1 for eight in ten. Such cells' Young's moduli average about 14% under the measured ones, so the speeds are probably a little low.", "longitudinal_and_transverse_speeds_km_per_s": [2.41, 1.33], "at_300_k_w_per_m_k": 0.27, "at_high_temperature_w_per_m_k": 0.28}, "thermodynamics": {"method": "Our harmonic sums over the same r²SCAN+rVV10 modes of our DFT code, at constant volume.", "known_error": "They weren't checked against measurements. They leave out anharmonicity, expansion, the glass transition and the configurational entropy.", "heat_capacity_j_per_g_k": {"100 K": 0.177, "150 K": 0.197, "200 K": 0.206, "250 K": 0.21, "300 K": 0.212, "400 K": 0.215, "500 K": 0.216, "600 K": 0.216}, "vibrational_entropy_at_300_k_j_per_k_and_mole_of_atoms": 47.6, "zero_point_energy_mev_per_atom": 19.2}, "vibrations": {"method": "Our sums over the same harmonic r²SCAN+rVV10 modes and Allen–Feldman diffusivities of our DFT code, with the cells pooled. A participation ratio is 1 where all atoms share a mode's energy equally.", "known_error": "They weren't checked against measurements. In four cells of various glasses, VASP's wavenumbers agreed within about 5 cm⁻¹ (root mean square). So small a cell describes the lowest band poorly, and overstates a localised mode's participation ratio.", "columns": ["per cent of the modes", "their mean diffusivity in mm²/s", "per cent of the conductivity at 300 K", "their mean participation ratio at Γ"], "by_wavenumber_per_cm": {"0 to 20": [2.7, 0.548, 12.1, 0.34], "20 to 40": [11.2, 0.289, 26.5, 0.5], "40 to 60": [16.1, 0.202, 26.8, 0.5], "60 to 80": [14.7, 0.148, 17.7, 0.47], "80 to 100": [9.0, 0.082, 6.0, 0.3], "100 to 120": [5.6, 0.046, 2.1, 0.17], "120 to 140": [9.5, 0.043, 3.2, 0.21], "140 to 160": [13.1, 0.037, 3.9, 0.24], "160 to 180": [8.2, 0.022, 1.4, 0.15], "180 to 200": [3.7, 0.006, 0.2, 0.05], "200 to 220": [3.8, 0.006, 0.2, 0.05], "220 to 240": [1.4, 0.002, 0.0, 0.03], "240 to 260": [0.7, 0.002, 0.0, 0.03], "260 to 280": [0.3, 0.0, 0.0, 0.03]}}, "notes_on_the_results": {"remarks": ["5 of the 6 melts showed Bragg peaks at first, and ended amorphous only when cooled again, faster."]}, "run_times": ["r²SCAN+rVV10 relaxation, perturbation theory and Allen–Feldman sums in our DFT code, 6 runs (99 to 101 atoms): 1,049 to 3,188 s each on 16 vCPUs (AMD EPYC)."]}